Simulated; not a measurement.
{"formula": "BaSi6N8", "space_group": "Imm2", "property": "point defect", "of": {"defect": "N vacancy", "site": ["N", "4c", 0.2154, 0, 0.5445]}, "method": {"name": "HSE06 supercell at one k-point, with the atoms held where r²SCAN left them after a search in PBEsol, and corrected for its size", "program": "VASP 6.6.1, with our DFT code for the band gap and the permittivities, and pydefect 0.10.1 for the correction", "known_error": "Seven anion vacancies' levels were 0.5 eV from measured ones on average."}, "notes": ["VASP then ran HSE06 on six of the defect's structures and on the perfect cell, with the atoms held. Those are the states that were stable in r²SCAN or might become so, and the hybrid hasn't tested any other charge. The valence-band top is the perfect cell's highest level, moved by r²SCAN's step from its k-point to the true top, and the gap of 4.5 eV is HSE06's by our DFT code.", "The remaining notes are on the crystal's structure and ground state.", "The gap in r²SCAN is typically 20 to 30% too narrow, by our tests."], "caution": "Some of these results are doubtful; see the notes after them.", "values": {"host_band_gap_eV": 4.52, "stable_charges": [2, 1, 0, -1, -2], "transition_levels": [{"charges": "+2/+1", "above_valence_band_eV": 0.04, "below_conduction_band_eV": 4.48}, {"charges": "+1/0", "above_valence_band_eV": 3.33, "below_conduction_band_eV": 1.19}, {"charges": "0/-1", "above_valence_band_eV": 3.7, "below_conduction_band_eV": 0.82}, {"charges": "-1/-2", "above_valence_band_eV": 4.27, "below_conduction_band_eV": 0.25}]}, "structure": {"cell": {"a": 7.938, "b": 9.356, "c": 4.841}, "sites": [["Ba", "2a", 0, 0, 0], ["Si", "4d", 0, 0.3715, 0.4835], ["Si", "8e", 0.2011, 0.3392, 0.9884], ["N", "4c", 0.2154, 0, 0.5445], ["N", "4d", 0, 0.3176, 0.1386], ["N", "8e", 0.1794, 0.2982, 0.6371]], "relaxed_in": "r²SCAN", "starting_structure": "a calculated one from the Materials Project"}, "ground_state": {"method": "r²SCAN", "program": "our DFT code", "energy_above_hull_meV_per_atom": 0, "magnetic_order": "none"}, "notes_on_the_results": {"notes": ["Charges from +3 to −3 were calculated, in a supercell of 90 atoms whose images lie 9.7 Å apart. There, at one mean-value k-point, away from Γ, VASP relaxed 22 defect structures with PBEsol, and then, with r²SCAN, the best at each charge that the defect held. A relaxation stops, often at its first step in the second functional, once it is predicted to gain under 4 meV more in the first or 8 meV in the second, and that gain is counted. One that runs out of steps may have up to 50 meV left. The size correction (after Kumagai and Oba) uses a static permittivity of 10.2 to 11.1 by axis. Of three sites it is on the one that is lowest at a charge of +1, by 1.31 and 1.55 eV in PBEsol. Its other charges were started only there, and on another site its levels may differ.", "As the Fermi level rises through the gap, the defect's charge goes from +2 to +1, then 0, then −1, then −2. (+2/+1) lies 0.04 eV above the valence-band top and 4.48 eV below the conduction-band bottom. (+1/0) lies 3.33 eV above the valence-band top and 1.19 eV below the conduction-band bottom. (0/−1) lies 3.70 eV above the valence-band top and 0.82 eV below the conduction-band bottom. (−1/−2) lies 4.27 eV above the valence-band top and 0.25 eV below the conduction-band bottom.", "Counting from the valence-band top, the study from r²SCAN's energies, in the same gap, has (+2/+1) at 0.15 eV; (+1/0) at 3.34 eV; (0/−1) at 3.75 eV; (−1/−2) at 4.24 eV.", "At a charge of +1, its 2 nearest Si (at first 1.67 Å away) move about 0.05 Å inwards. At a charge of 0, with one unpaired electron and 41% of the atoms' spin on two Si, one Ba and two N, its 2 nearest Si (at first 1.67 Å away) move about 0.15 Å inwards. At a charge of +2, with one unpaired electron and 87% of the atoms' spin on two Si and six N, its 2 nearest Si (at first 1.67 Å away) move about 0.2 Å outwards. At a charge of −1, its 2 nearest Si (at first 1.67 Å away) move about 0.2 Å inwards. At a charge of −2, with one unpaired electron and 63% of the atoms' spin on two Ba, two N and two Si, its 2 nearest Si (at first 1.67 Å away) move about 0.25 Å inwards.", "That near the valence-band top, and at so high a charge, (+2/+1) may not lie in the gap at all, given the error of the correction for the cell's size. That near the conduction-band bottom, and at so high a charge, (−1/−2) may not lie in the gap at all, given the error of the correction for the cell's size.", "In the study in r²SCAN, the last electron at a charge of −2 is bound hardly more deeply, if at all, than one that traps itself in the perfect crystal, which gains perhaps 0.38 eV with its self-interaction avoided. So it may belong or pass to the host, and that charge may not be stable. HSE06 often makes so wide a gap too narrow, by a few tenths of an eV or, in the widest, by over 2 eV, so levels may lie further from one edge or both than is given, and one just inside the true gap may be missed."]}, "run_times": {"this_property": ["Our DFT code, r²SCAN single point (15 atoms, 45 k-points): 5 s on 4 vCPUs (AMD EPYC).", "Our DFT code, HSE06 single point with band energies (15 atoms, 32 k-points, bands at 2 k-points): 37 s on 16 vCPUs (AMD EPYC).", "Our DFT code, r²SCAN single point with band energies (15 atoms, 135 k-points, bands at 4 k-points): 9 s on 4 vCPUs (AMD EPYC).", "Our DFT code, r²SCAN DFPT Γ-point phonons, permittivity and Born charges with their ground state (15 atoms, 45 k-points, further k-points of its own for the field's response): 22 s on 16 vCPUs (AMD EPYC).", "pydefect, finite-size charge corrections, 29 runs: 2 to 4 s each on 4 vCPUs (AMD EPYC), summing to 76 s.", "Its runs, timed or not, include those on the perfect crystal, and the semilocal search for the defect's structures."]}}